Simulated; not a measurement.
{"formula": "Cu2InO4", "space_group": "I4_1/a", "property": "relaxed structure and formation energy", "method": {"name": "r²SCAN", "program": "dft", "known_error": "On oxides and halides in our tests, it missed measured formation enthalpies by 0.07 eV per atom and volumes by 1% on average. Its competing phases and elements may have used any of our builds. Put on one zero, their energies agreed within 0.13 meV per atom in nine of ten, but about one magnetic run in fifty ended in another state."}, "notes": ["A learned potential took the relaxation's first steps, and DFT finished it. No distortion of lower symmetry was looked for, except any that an order of spins or orbitals brings, so the crystal may be unstable against one.", "The hull is built from a list of measured and predicted phases of these elements, in the same method. Most of those were relaxed by a learned potential and then loosely by DFT, which in a few left the potential's cell as it was.", "In our tests the cohesive energies of 22 transition metals missed by 0.4 eV per atom on average, and a compound carries its elements' errors in proportion.", "The formation energy is relative to fcc Cu, tetragonal In and O₂ molecules.", "Our list of phases has no other structure of this formula, so none was compared.", "r²SCAN can choose the wrong magnetic order, or give one to a crystal that really has none."], "caution": "Some of these results are doubtful; see the notes after them.", "structure": {"origin_choice": 2, "cell": {"a": 5.503, "c": 9.534}, "sites": [["Cu", "8c", 0, 0, 0], ["In", "4b", 0, 0.25, 0.625], ["O", "16f", 0.1556, 0.0484, 0.8257]], "relaxed_in": "r²SCAN", "before_relaxation": {"source": "a calculated one, made by putting other elements into a structure from the Materials Project or the Crystallography Open Database and relaxing it with the learned potential PET-OMat", "space_group": "I4_1/a", "origin_choice": 2, "cell": {"a": 5.572, "c": 9.668}, "sites": [["Cu", "8c", 0, 0, 0], ["In", "4b", 0, 0.25, 0.625], ["O", "16f", 0.1569, 0.0473, 0.8265]]}}, "values": {"formation_energy_eV_per_atom": -1.103, "energy_above_hull_meV_per_atom": 2, "cohesive_energy_eV_per_atom": 4.18, "band_gap_eV": 0.3, "gap_is_direct": false, "least_direct_gap_eV": 0.4, "density_g_per_cm3": 7.04, "volume_Å3_per_atom": 10.31, "magnetic_order": "antiferromagnetic", "kind_of_order_is_decided_in_this_method": true, "net_moment_μB_per_formula_unit": 0.0, "dimensions_of_bonding": 3, "is_polar": false, "nearest_neighbours_Å": {"Cu–O": 1.87, "In–O": 2.25}, "neighbours": {"Cu": "4 O (2 at 1.87 and 2 at 1.89 Å) and 2 Cu at 2.75 Å [CuO₄ square, angles 84 to 96°]", "In": "8 O (4 at 2.25 and 4 at 2.37 Å) [distorted InO₈ triangular dodecahedron]", "O": "2 Cu at 1.87 and 1.89 Å (110° apart) and 2 In at 2.25 and 2.37 Å"}, "shortest_distances_of_other_pairs_Å": {"Cu–In": 3.3, "In–In": 3.64}, "lowest_mixture_of_other_formulas": [{"formula": "Cu3O4", "space_group": "P2_1/c", "share_of_atoms": 0.5, "formation_energy_eV_per_atom": -0.668, "structure_is_by_analogy": true}, {"formula": "In2O3", "space_group": "Ia-3", "share_of_atoms": 0.357, "formation_energy_eV_per_atom": -1.851, "structure_is_from": "the Materials Project"}, {"formula": "CuO", "space_group": "C2/c", "share_of_atoms": 0.143, "formation_energy_eV_per_atom": -0.771, "structure_is_from": "the Materials Project"}], "energy_above_that_mixture_meV_per_atom": 2}, "notes_on_the_results": {"notes": ["Through its 4 O, Cu shares edges with 2 In, and corners with 4 Cu (Cu–O–Cu 110°) and 4 In. Through its 8 O, In shares edges with 4 Cu and 4 In, and corners with 8 Cu.", "In its magnetic order, a distortion strains the crystal by up to 1.8% and shifts atoms by up to 0.04 Å, which is averaged out in the structure that is given. Before that averaging, half of Cu has 4 O (2 at 1.83 and 2 at 1.85 Å) and half has 4 O (2 at 1.91 and 2 at 1.92 Å).", "The band gap is indirect, from the zone-boundary point k = (0.5, 0.5, 0) to the zone-boundary point k = (0, 0, 1). The least direct gap lies at a point near k = (0.27, 0.07, 0.82). Here k is in the reciprocal axes of the conventional cell.", "Without a U, the gap in r²SCAN of a compound with moments on an open d shell can be several times too narrow."]}, "run_times": {"relaxation_and_ground_state": ["The learned potential PET-MAD, first guess at the structure, which DFT may not use (14 atoms): 12 s on 4 vCPUs (Intel Xeon).", "r²SCAN single point, 4 runs (14 atoms): from 7 s (6×6×6 k-mesh, light settings) to 12 s (200 k-points, spin-polarised, light settings) on 4 vCPUs (AMD EPYC), summing to 38 s.", "r²SCAN single point, 8 runs (spin-polarised): from 8 s (14 atoms, 6×6×6 k-mesh, light settings) to 18 s (14 atoms, 256 k-points) on 16 vCPUs (AMD EPYC), summing to 1.9 min.", "r²SCAN relaxation, 2 runs (14 atoms, 245 k-points, spin-polarised): 11 s (6 steps) and 44 s (9 steps) on 16 vCPUs.", "r²SCAN single point (28 atoms, 108 k-points, spin-polarised, light settings): 74 s on 16 vCPUs (AMD EPYC).", "r²SCAN single point with band energies, 3 runs (14 atoms, 256 k-points, spin-polarised): from 19 s (bands at 60 k-points) to 33 s (bands at 445 k-points) on 16 vCPUs (AMD EPYC), summing to 74 s.", "Together these used 88 vCPU-minutes."]}}